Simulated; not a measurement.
{"formula": "MnC2O4·2H2O", "space_group": "C2/c", "property": "surface energy and band edges", "of": {"face": "(2 0 -1)", "terminations": ["MnC2O4, with 2 H at 0.25 Å beneath it as cut", "2 H, with O at 0.32 Å beneath it as cut"]}, "method": {"name": "r²SCAN+U+rVV10 (U = 1.7 eV on Mn) on a slab, with HSE06 for the band edges that are marked so", "program": "dft", "known_error": "Magnets with a gap are untested, and on ten faces of other crystals ionisation energies were on average 0.8 eV too low in r²SCAN and 0.4 eV off in HSE06, and up to 1.7 and 1.1 too low. No slab in those tests had a U."}, "notes": ["The slab was started in the crystal's magnetic order, and no other was tried at the face.", "Layers, chains or molecules can stay where the learned potential left them, with forces under the limit, so the outer atoms' moves are unsure.", "The moments are sizes, for each element's outermost atoms, however deep those lie. Each is within a sphere whose radius is about 0.4 of its atom's shortest bond, so a change in that bond at the face changes the value by that alone.", "The cut breaks 2.3 Mn–O (2.20 Å) bonds per nm², besides 4.6 H···O (1.78 to 1.81 Å) hydrogen bonds, for the two new faces together.", "The slab's two sides differ, so its energy and stress are their means, and any pair of numbers is in the order of the terminations.", "With a U, the d or f electrons at a face may have several states, and no other was sought.", "The slab is bare and stoichiometric. A learned potential (PET-OMat) chose its cut and starting positions, from which r²SCAN+U+rVV10 relaxed it, with its middle held. A reconstruction may have been missed.", "The remaining notes are on the crystal's structure and ground state.", "In our tests on oxides of divalent Mn or Ni, the gap in r²SCAN with a U was mostly too narrow, by up to 1.8 eV.", "r²SCAN+U+rVV10 can choose the wrong magnetic order, or give one to a crystal that really has none."], "caution": "Some of these results are doubtful; see the notes after them.", "values": {"mean_surface_energy_J_per_m2": 0.35, "ionisation_energy_eV": [5.61, 5.08], "electron_affinity_eV": [3.05, 2.52], "ionisation_energy_hse06_eV": [6.34, 5.83], "electron_affinity_hse06_eV": [2.53, 2.01], "mean_tensile_surface_stress_averaged_over_directions_N_per_m": 0.6, "outer_atoms_move_out_from_slab_middle_A": [{"O": 0.19, "C": 0.19, "Mn": -0.08}, {"H": {"least": -0.86, "greatest": 0.01}}], "moment_within_spheres_of_topmost_atoms_μB": [{"Mn": 4.21}, {"Mn": 4.27}], "their_moment_within_spheres_in_the_crystal_μB": [{"Mn": 4.28}, {"Mn": 4.28}]}, "structure": {"cell": {"a": 11.062, "b": 5.664, "c": 9.366, "beta": 124.23}, "sites": [["Mn", "4e", 0, 0.0549, 0.25], ["H", "8f", 0.1774, 0.1636, 0.1474], ["H", "8f", 0.2236, 0.3822, 0.6508], ["C", "8f", 0.0513, 0.444, 0.8503], ["O", "8f", 0.0884, 0.3589, 0.4245], ["O", "8f", 0.0892, 0.2464, 0.9229], ["O", "8f", 0.1929, 0.0577, 0.2388]], "relaxed_in": "r²SCAN+U+rVV10 (U = 1.7 eV on Mn)", "starting_structure": "a measured one from the Crystallography Open Database", "slab": {"atoms": 156, "thickness_A": 16.6, "surface_cell": {"a": 8.25, "b": 11.33, "gamma": 110.1}}}, "ground_state": {"method": "r²SCAN+U+rVV10", "program": "dft", "energy_above_hull_meV_per_atom": 49, "magnetic_order": "antiferromagnetic"}, "notes_on_the_results": {"notes": ["Relaxing moves H atoms by up to 2.1 Å, so the values are of a face that has rearranged, and may no longer end as it was cut.", "Another cut of this face gives 0.35 J/m², as the mean of its two sides.", "Another cut of this face gives 0.43 J/m².", "The remaining notes are on the crystal's structure and ground state.", "Its volume ends 7% smaller than in the measured structure from which it began. The calculation leaves out thermal and zero-point expansion."]}, "run_times": {"this_property": ["The learned potential PET-OMat, first guess at the structure, which DFT may not use (52 atoms): 23 s on 4 vCPUs (AMD EPYC).", "The learned potential PET-OMat, screening and relaxations of candidate slabs, 6 runs: from 8 s (at most 96 atoms) to 13 min (at most 200 atoms, 8 faces) on 16 vCPUs, summing to 26 min.", "r²SCAN+U+rVV10 relaxation in a fixed cell, 12 runs (spin-polarised, cell with vacuum): from 79 s (104 atoms, 6 k-points, 13 steps) to 10 min (260 atoms, 4 k-points, 8 steps) on 16 vCPUs, summing to 36 min.", "r²SCAN+U+rVV10 single point, 23 runs (spin-polarised): from 10 s (52 atoms, 32 k-points) to 4.2 min (156 atoms, 8 k-points, cell with vacuum) on 16 vCPUs, summing to 33 min.", "r²SCAN+U+rVV10 single point with band energies, 7 runs (spin-polarised): from 14 s (52 atoms, 18 k-points, bands at 1 k-point) to 14 min (260 atoms, 4 k-points, bands at 14 k-points, cell with vacuum) on 16 vCPUs (Intel Xeon), summing to 39 min.", "HSE06 single point with band energies (52 atoms, 18 k-points, bands at 1 k-point, spin-polarised): 64 s on 16 vCPUs (AMD EPYC).", "HSE06 single point, 6 runs (4 k-points, spin-polarised, cell with vacuum): from 2.5 min (104 atoms) to 14 min (156 atoms) on 16 vCPUs, summing to 35 min.", "Together these used 45 vCPU-hours.", "These runs were for 6 cuts of its faces together."]}}